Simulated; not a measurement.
{"formula": "TiO", "space_group": "Pm", "property": "Bader charges", "method": {"name": "r²SCAN+U (U = 1.4 eV on Ti), with Bader's analysis of the density", "program": "our DFT code", "known_error": "In our tests on over 100 crystals, our DFT code's and VASP's mean charges of an element differed by 0.01 e in the median, and by about 0.3 e at most, in perchlorates, where our DFT code's match a calculation with all the electrons."}, "notes": ["Sites are numbered by element in the order of the structure's list, and are given only where an element's atoms differ by 0.05 e or more.", "A Bader charge is not an oxidation state: in a salt it's usually smaller, and in an alloy it also counts how the atoms share the space.", "Our own script averages the atoms' charges, and gives any maximum of the density on a bond between two like atoms of a non-metal or metalloid to those atoms.", "Electrons between the atoms, as in an electride, count as an atom's unless the density has a maximum there.", "The remaining notes are on the crystal's structure and ground state.", "r²SCAN+U can choose the wrong magnetic order, or give one to a crystal that really has none.", "A U can give moments to a compound with one d electron that really has none, as it does the metal SrVO₃, and VO₂, whose ions really pair."], "caution": "The crystal's structure or ground state is in some doubt; see the notes after the results.", "structure": {"cell": {"a": 7.704, "b": 2.882, "c": 8.75, "beta": 100.6}, "sites": [["Ti", "1a", 0, 0, 0], ["Ti", "1a", -0.0007, 0, 0.6761], ["Ti", "1a", 0.3304, 0, 0.2215], ["Ti", "1a", 0.3325, 0, 0.5607], ["Ti", "1a", 0.6678, 0, 0.1179], ["Ti", "1a", 0.6684, 0, 0.7799], ["Ti", "1b", 0.0145, 0.5, 0.3391], ["Ti", "1b", 0.3368, 0.5, 0.8925], ["Ti", "1b", 0.6558, 0.5, 0.4513], ["O", "1b", 0.0802, 0.5, 0.8517], ["O", "1b", 0.1285, 0.5, 0.1582], ["O", "1b", 0.1278, 0.5, 0.5595], ["O", "1b", 0.3976, 0.5, 0.4033], ["O", "1b", 0.463, 0.5, 0.1067], ["O", "1b", 0.4665, 0.5, 0.7199], ["O", "1b", 0.765, 0.5, 0.2704], ["O", "1b", 0.774, 0.5, 0.9676], ["O", "1b", 0.7951, 0.5, 0.6606]], "relaxed_in": "r²SCAN+U (U = 1.4 eV on Ti)", "starting_structure": "a calculated one from the Open Quantum Materials Database"}, "values": {"mean_charges_e": {"Ti": 1.41, "O": -1.41}, "charges_of_unlike_sites_e": {"Ti1": 1.47, "Ti2": 1.48, "Ti3": 1.49, "Ti4": 1.49, "Ti5": 1.59, "Ti6": 1.47, "Ti7": 1.22, "Ti8": 1.24, "Ti9": 1.23}, "mean_basin_volumes_Å3": {"Ti": 10.9, "O": 10.3}}, "ground_state": {"method": "r²SCAN+U", "program": "our DFT code", "energy_above_hull_meV_per_atom": 64, "magnetic_order": "antiferromagnetic"}, "notes_on_the_results": {"notes": ["The remaining notes are on the crystal's structure and ground state.", "Another structure of this formula, one from the Materials Project in space group P-62m, lies 51 meV per atom below the crystal.", "The lowest calculated mixture of competing phases rests on the fitted energy of Ti, with which that metal's compounds are usually off by 0.1 eV for each of its atoms, and seldom by over 0.3. Alloys and other metal-rich compounds of Ti are left out in r²SCAN+U, and one of them might lower the mixture.", "The crystal comes out as a metal with its U, which suits insulators: a U favours moments, and an order of charges or orbitals that would open a gap can be missed."]}, "run_times": {"this_property": ["Our DFT code, r²SCAN+U single point with Bader charges (36 atoms, 240 k-points, spin-polarised): 13 min on 16 vCPUs (Intel Xeon)."]}}